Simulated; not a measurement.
{"series": "Wet etching of SiF₃–NHSi(NH₂)₃, with 3 further water molecules", "what_changes": "the etchant", "about": "These values are gathered from the members' own records, and the series may have further members that aren't given here. A pair of members is compared in the methods that have both. The methods disagree on it if two put it in opposite orders, each by more than any stated margin, and it's otherwise too close to tell if one is within that margin. Signs are counted likewise. A percentage is null where the mean size is within the margin. Agreement between methods doesn't show that they're right.", "quantities": [{"quantity": "the free-energy barrier at 25 °C, in kJ/mol, as the largest rise from the separate reactants, their complex or an intermediate", "methods_and_checks": ["Each cluster is a free molecule, whose name gives the bond that breaks after a dash, or as atoms 1 and 2 of its SMILES, and one step's rate isn't a film's etch rate. The functionals' values are def2-TZVPD single points by PySCF 2.15.1, in SMD water unless another continuum is named, on B3LYP-D4's structures, which a learned potential proposed, and with B3LYP-D4's vibrations. Any CCSD(T) is Psi4 1.11's DLPNO, with MP2's correction to the basis limit and ωB97M-V's solvation. The separate reactants are the cluster alone, and the etchant with its waters, each at 1 mol/L but for water, which is pure. Every method's barrier is along the path whose top is the lowest found by ωB97M-V, though it may start from a minimum beside that path, and every method's highest free energy is on that same path, which needn't be the lowest by the other methods. These calculations missed their check against measurements. ωB97M-V's barriers are 13 kJ/mol (17%) off on average for molecules in water, and order 49 of 53 clearly different pairs rightly, but its differences are about as far off as the measured ones are large. Against films' etch rates it's 27 kJ/mol (30%) off for Si, Ge and their compounds, and 44 (54%) too low for metals' oxides. It orders only 24 of 35 clear pairs of films rightly, and wrongly makes nitride faster than silica in dilute HF, and Ge slower than Si in H₂O₂.", {"for": ["OH⁻", "H₃O⁺ (hydrolysis)", "water, helped by H₃PO₄"], "about": "Water's own path also runs in such a bath, so a barrier above water's doesn't mean that this etchant slows the step."}, {"for": ["HF with H₃O⁺"], "about": "The etchant's parts start together, and the cost of bringing them together from a dilute bath is left out."}], "members": [{"member": "water", "note": "Associative. Its record lists a doubt.", "ωB97M-V": 56.4, "PBE0-D3(BJ)": 45.5, "r²SCAN-D4": 42.9, "LC-ωPBE-D3(BJ)": 52.6, "ωB97M-V in C-PCM": 56.9}, {"member": "OH⁻", "note": "Associative.", "ωB97M-V": 63.6, "PBE0-D3(BJ)": 53.1, "r²SCAN-D4": 49.0, "LC-ωPBE-D3(BJ)": 57.7, "ωB97M-V in C-PCM": 61.1}, {"member": "H₃O⁺ (hydrolysis)", "note": "Associative.", "ωB97M-V": 33.6, "PBE0-D3(BJ)": 25.4, "r²SCAN-D4": 22.0, "LC-ωPBE-D3(BJ)": 30.1, "ωB97M-V in C-PCM": 38.8}, {"member": "HF", "note": "Associative. Its record lists a doubt.", "ωB97M-V": 49.6, "PBE0-D3(BJ)": 44.6, "r²SCAN-D4": 34.8, "LC-ωPBE-D3(BJ)": 44.1, "ωB97M-V in C-PCM": 45.6}, {"member": "F⁻", "note": "Associative.", "ωB97M-V": 43.1, "PBE0-D3(BJ)": 41.0, "r²SCAN-D4": 38.5, "LC-ωPBE-D3(BJ)": 46.6, "ωB97M-V in C-PCM": 45.9}, {"member": "HF₂⁻", "note": "Associative. Its record lists a doubt.", "ωB97M-V": 46.2, "PBE0-D3(BJ)": 42.6, "r²SCAN-D4": 38.2, "LC-ωPBE-D3(BJ)": 46.8, "ωB97M-V in C-PCM": 52.8}, {"member": "HF with H₃O⁺", "note": "Associative. Its zero leaves out the coming together of HF and H₃O⁺ from a dilute bath, whose free energy is +21 kJ/mol by ωB97M-V at 1 mol/L, from three waters round each.", "ωB97M-V": 42.6, "PBE0-D3(BJ)": 35.3, "r²SCAN-D4": 32.3, "LC-ωPBE-D3(BJ)": 39.7, "ωB97M-V in C-PCM": 45.1}, {"member": "H₃PO₄", "note": "Associative.", "ωB97M-V": 36.0, "PBE0-D3(BJ)": 33.6, "r²SCAN-D4": 28.5, "LC-ωPBE-D3(BJ)": 36.7, "ωB97M-V in C-PCM": 38.9}, {"member": "water, helped by H₃PO₄", "note": "Associative.", "ωB97M-V": 20.9, "PBE0-D3(BJ)": 20.2, "r²SCAN-D4": 16.9, "LC-ωPBE-D3(BJ)": 26.2, "ωB97M-V in C-PCM": 28.0}], "agreement": {"margin": 4.0, "all methods": {"on_each_member's_sign": {"agree": 9, "disagree": 0}, "on_each_pair's_order": {"agree": 25, "disagree": 0, "too_close_to_tell": 11}}, "PBE0-D3(BJ) against ωB97M-V": {"on_each_member's_sign": {"agree": 9, "disagree": 0}, "on_each_pair's_order": {"agree": 27, "disagree": 0, "too_close_to_tell": 9}, "mean_difference": -5.63, "mean_absolute_difference_as_percent_of_the_mean_size": 12.9, "mean_absolute_difference_in_changes_between_members_as_percent_of_their_mean_size": 30.1}, "r²SCAN-D4 against ωB97M-V": {"on_each_member's_sign": {"agree": 9, "disagree": 0}, "on_each_pair's_order": {"agree": 28, "disagree": 0, "too_close_to_tell": 8}, "mean_difference": -9.88, "mean_absolute_difference_as_percent_of_the_mean_size": 22.7, "mean_absolute_difference_in_changes_between_members_as_percent_of_their_mean_size": 32.9}, "LC-ωPBE-D3(BJ) against ωB97M-V": {"on_each_member's_sign": {"agree": 9, "disagree": 0}, "on_each_pair's_order": {"agree": 28, "disagree": 0, "too_close_to_tell": 8}, "mean_difference": -1.28, "mean_absolute_difference_as_percent_of_the_mean_size": 8.1, "mean_absolute_difference_in_changes_between_members_as_percent_of_their_mean_size": 31.4}, "ωB97M-V in C-PCM against ωB97M-V": {"on_each_member's_sign": {"agree": 9, "disagree": 0}, "on_each_pair's_order": {"agree": 29, "disagree": 0, "too_close_to_tell": 7}, "mean_difference": 2.34, "mean_absolute_difference_as_percent_of_the_mean_size": 8.7, "mean_absolute_difference_in_changes_between_members_as_percent_of_their_mean_size": 30.2}}}, {"quantity": "the path's highest free energy above the separate reactants at 25 °C, in kJ/mol", "methods_and_checks": ["Each cluster is a free molecule, whose name gives the bond that breaks after a dash, or as atoms 1 and 2 of its SMILES, and one step's rate isn't a film's etch rate. The functionals' values are def2-TZVPD single points by PySCF 2.15.1, in SMD water unless another continuum is named, on B3LYP-D4's structures, which a learned potential proposed, and with B3LYP-D4's vibrations. Any CCSD(T) is Psi4 1.11's DLPNO, with MP2's correction to the basis limit and ωB97M-V's solvation. The separate reactants are the cluster alone, and the etchant with its waters, each at 1 mol/L but for water, which is pure. Every method's barrier is along the path whose top is the lowest found by ωB97M-V, though it may start from a minimum beside that path, and every method's highest free energy is on that same path, which needn't be the lowest by the other methods. These calculations missed their check against measurements. ωB97M-V's barriers are 13 kJ/mol (17%) off on average for molecules in water, and order 49 of 53 clearly different pairs rightly, but its differences are about as far off as the measured ones are large. Against films' etch rates it's 27 kJ/mol (30%) off for Si, Ge and their compounds, and 44 (54%) too low for metals' oxides. It orders only 24 of 35 clear pairs of films rightly, and wrongly makes nitride faster than silica in dilute HF, and Ge slower than Si in H₂O₂.", {"for": ["OH⁻", "H₃O⁺ (hydrolysis)", "water, helped by H₃PO₄"], "about": "Water's own path also runs in such a bath, so a barrier above water's doesn't mean that this etchant slows the step."}, {"for": ["HF with H₃O⁺"], "about": "The etchant's parts start together, and the cost of bringing them together from a dilute bath is left out."}], "members": [{"member": "water", "ωB97M-V": 23.7, "PBE0-D3(BJ)": 17.6, "r²SCAN-D4": 18.0, "LC-ωPBE-D3(BJ)": 22.3, "ωB97M-V in C-PCM": 26.7}, {"member": "OH⁻", "ωB97M-V": 32.9, "PBE0-D3(BJ)": 35.9, "r²SCAN-D4": 28.7, "LC-ωPBE-D3(BJ)": 40.1, "ωB97M-V in C-PCM": 32.3}, {"member": "H₃O⁺ (hydrolysis)", "ωB97M-V": -0.6, "PBE0-D3(BJ)": -4.3, "r²SCAN-D4": -4.2, "LC-ωPBE-D3(BJ)": -0.6, "ωB97M-V in C-PCM": -0.7}, {"member": "HF", "ωB97M-V": 12.0, "PBE0-D3(BJ)": 12.1, "r²SCAN-D4": 6.0, "LC-ωPBE-D3(BJ)": 11.1, "ωB97M-V in C-PCM": 20.3}, {"member": "F⁻", "ωB97M-V": 43.1, "PBE0-D3(BJ)": 40.6, "r²SCAN-D4": 35.2, "LC-ωPBE-D3(BJ)": 46.6, "ωB97M-V in C-PCM": 45.9}, {"member": "HF₂⁻", "ωB97M-V": 46.2, "PBE0-D3(BJ)": 42.6, "r²SCAN-D4": 31.6, "LC-ωPBE-D3(BJ)": 46.8, "ωB97M-V in C-PCM": 52.8}, {"member": "HF with H₃O⁺", "ωB97M-V": -16.6, "PBE0-D3(BJ)": -18.9, "r²SCAN-D4": -23.8, "LC-ωPBE-D3(BJ)": -16.6, "ωB97M-V in C-PCM": -12.9}, {"member": "H₃PO₄", "ωB97M-V": 9.2, "PBE0-D3(BJ)": 4.0, "r²SCAN-D4": 1.2, "LC-ωPBE-D3(BJ)": 7.9, "ωB97M-V in C-PCM": 19.1}, {"member": "water, helped by H₃PO₄", "ωB97M-V": 11.1, "PBE0-D3(BJ)": 2.4, "r²SCAN-D4": 2.3, "LC-ωPBE-D3(BJ)": 6.0, "ωB97M-V in C-PCM": 17.6}], "agreement": {"margin": 4.0, "all methods": {"on_each_member's_sign": {"agree": 6, "disagree": 0, "too_close_to_tell": 3}, "on_each_pair's_order": {"agree": 31, "disagree": 0, "too_close_to_tell": 5}}, "PBE0-D3(BJ) against ωB97M-V": {"on_each_member's_sign": {"agree": 6, "disagree": 0, "too_close_to_tell": 3}, "on_each_pair's_order": {"agree": 32, "disagree": 0, "too_close_to_tell": 4}, "mean_difference": -3.22, "mean_absolute_difference_as_percent_of_the_mean_size": 18.0, "mean_absolute_difference_in_changes_between_members_as_percent_of_their_mean_size": 16.4}, "r²SCAN-D4 against ωB97M-V": {"on_each_member's_sign": {"agree": 6, "disagree": 0, "too_close_to_tell": 3}, "on_each_pair's_order": {"agree": 31, "disagree": 0, "too_close_to_tell": 5}, "mean_difference": -7.33, "mean_absolute_difference_as_percent_of_the_mean_size": 33.8, "mean_absolute_difference_in_changes_between_members_as_percent_of_their_mean_size": 14.5}, "LC-ωPBE-D3(BJ) against ωB97M-V": {"on_each_member's_sign": {"agree": 8, "disagree": 0, "too_close_to_tell": 1}, "on_each_pair's_order": {"agree": 32, "disagree": 0, "too_close_to_tell": 4}, "mean_difference": 0.289, "mean_absolute_difference_as_percent_of_the_mean_size": 10.2, "mean_absolute_difference_in_changes_between_members_as_percent_of_their_mean_size": 15.5}, "ωB97M-V in C-PCM against ωB97M-V": {"on_each_member's_sign": {"agree": 8, "disagree": 0, "too_close_to_tell": 1}, "on_each_pair's_order": {"agree": 32, "disagree": 0, "too_close_to_tell": 4}, "mean_difference": 4.46, "mean_absolute_difference_as_percent_of_the_mean_size": 21.2, "mean_absolute_difference_in_changes_between_members_as_percent_of_their_mean_size": 17.7}}}, {"quantity": "the free energy of the whole reaction with the neutral reagent, between separate molecules with no explicit water at 25 °C, in kJ/mol", "methods_and_checks": ["Each cluster is a free molecule, whose name gives the bond that breaks after a dash, or as atoms 1 and 2 of its SMILES, and one step's rate isn't a film's etch rate. The functionals' values are def2-TZVPD single points by PySCF 2.15.1, in SMD water unless another continuum is named, on B3LYP-D4's structures, which a learned potential proposed, and with B3LYP-D4's vibrations. Any CCSD(T) is Psi4 1.11's DLPNO, with MP2's correction to the basis limit and ωB97M-V's solvation. The separate reactants are the cluster alone, and the etchant with its waters, each at 1 mol/L but for water, which is pure.", "Against eight measured equilibria, ωB97M-V's net reactions are 28 kJ/mol (109%) too favourable for the four in which HF replaces a borate's OH, and 6 (47%) off on average for the rest.", {"for": ["HF"], "about": "Against the NBS tables (Wagman et al., J. Phys. Chem. Ref. Data 11, Suppl. 2, 1982), ωB97M-V in SMD hydrates a lone HF 14 kJ/mol (43%) too weakly, and a water 4 kJ/mol (16%) too strongly, which by itself makes the side with HF too high."}], "members": [{"member": "water", "ωB97M-V": -18.7, "PBE0-D3(BJ)": -16.4, "r²SCAN-D4": -21.6, "LC-ωPBE-D3(BJ)": -14.0, "CCSD(T)": -21.5, "ωB97M-V in C-PCM": -25.3}, {"member": "HF", "ωB97M-V": -30.4, "PBE0-D3(BJ)": -27.1, "r²SCAN-D4": -36.3, "LC-ωPBE-D3(BJ)": -23.5, "CCSD(T)": -35.8, "ωB97M-V in C-PCM": -34.6}, {"member": "H₃PO₄", "ωB97M-V": 5.8, "PBE0-D3(BJ)": 7.6, "r²SCAN-D4": 3.3, "LC-ωPBE-D3(BJ)": 9.0, "CCSD(T)": 1.1, "ωB97M-V in C-PCM": -0.1}], "agreement": {"margin": 4.0, "all methods": {"on_each_member's_sign": {"agree": 2, "disagree": 0, "too_close_to_tell": 1}, "on_each_pair's_order": {"agree": 3, "disagree": 0}}, "PBE0-D3(BJ) against ωB97M-V": {"on_each_member's_sign": {"agree": 3, "disagree": 0}, "on_each_pair's_order": {"agree": 3, "disagree": 0}, "mean_difference": 2.47, "mean_absolute_difference_as_percent_of_the_mean_size": 13.5, "mean_absolute_difference_in_changes_between_members_as_percent_of_their_mean_size": 4.1}, "r²SCAN-D4 against ωB97M-V": {"on_each_member's_sign": {"agree": 2, "disagree": 0, "too_close_to_tell": 1}, "on_each_pair's_order": {"agree": 3, "disagree": 0}, "mean_difference": -3.77, "mean_absolute_difference_as_percent_of_the_mean_size": 20.6, "mean_absolute_difference_in_changes_between_members_as_percent_of_their_mean_size": 9.4}, "LC-ωPBE-D3(BJ) against ωB97M-V": {"on_each_member's_sign": {"agree": 3, "disagree": 0}, "on_each_pair's_order": {"agree": 3, "disagree": 0}, "mean_difference": 4.93, "mean_absolute_difference_as_percent_of_the_mean_size": 27.0, "mean_absolute_difference_in_changes_between_members_as_percent_of_their_mean_size": 10.2}, "CCSD(T) against ωB97M-V": {"on_each_member's_sign": {"agree": 2, "disagree": 0, "too_close_to_tell": 1}, "on_each_pair's_order": {"agree": 3, "disagree": 0}, "mean_difference": -4.3, "mean_absolute_difference_as_percent_of_the_mean_size": 23.5, "mean_absolute_difference_in_changes_between_members_as_percent_of_their_mean_size": 7.2}, "ωB97M-V in C-PCM against ωB97M-V": {"on_each_member's_sign": {"agree": 2, "disagree": 0, "too_close_to_tell": 1}, "on_each_pair's_order": {"agree": 3, "disagree": 0}, "mean_difference": -5.57, "mean_absolute_difference_as_percent_of_the_mean_size": 30.4, "mean_absolute_difference_in_changes_between_members_as_percent_of_their_mean_size": 6.6}}}]}